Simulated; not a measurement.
{"formula": "La3Si6N11", "space_group": "P4bm", "property": "Seebeck coefficient against doping and temperature", "of": {"carriers": "holes"}, "method": {"name": "Boltzmann equation at a constant relaxation time, on HSE06's bands with spin–orbit coupling, as our own script fitted them to its levels and r²SCAN's", "program": "The DFT code and BoltzTraP2 26.3.1", "known_error": "In our only tests with gaps over 1 eV in r²SCAN, on three oxides and TiCoSb, whose gaps reach 2.2 eV, it fell short of all 14 measured coefficients, typically by a third."}, "notes": ["BoltzTraP2 interpolated the bands from 75 k-points that symmetry leaves distinct, and misses further points near the edges by about 4 meV.", "Each mass is that of one parabolic band with as many holes and the same conductivity or Seebeck coefficient.", "The values without an axis are for grains of all orientations side by side.", "While one sign of carrier conducts, the coefficient depends on how the relaxation time changes with energy, and not on its length. The second set of values has scattering in proportion to the density of states, which in doped crystals missed measurements by more, nearly always falling short, and sometimes had the wrong sign.", "The highest power factor is sought among the dopings of 10¹⁷ to 10²¹ per cm³ that give the coefficient the carriers' own sign, and leave the Fermi level within 0.5 eV of the gap.", "Doping only moves the Fermi level in the static crystal's bands, which is crude at 10²¹ per cm³. Phonon drag and polarons are left out, and whether the crystal can be so doped or so heated isn't calculated.", "The remaining notes are on the crystal's structure and ground state.", "The gap in r²SCAN is typically 20 to 30% too narrow, by our tests."], "values": {"net_doping_per_cm3": [1e+18, 1e+19, 1e+20, 1e+21], "seebeck_coefficient_microvolt_per_K": {"300 K": [543, 346, 162, 40], "600 K": [628, 431, 237, 72], "900 K": [675, 477, 280, 98]}, "seebeck_coefficient_with_scattering_by_density_of_states_microvolt_per_K": {"300 K": [488, 293, 118, -7], "600 K": [572, 374, 182, 18], "900 K": [620, 422, 225, 45]}, "seebeck_coefficient_by_axis_microvolt_per_K": {"a": {"300 K": [540, 343, 158, 9], "600 K": [611, 413, 216, 34], "900 K": [650, 452, 254, 68]}, "c": {"300 K": [547, 350, 167, 59], "600 K": [646, 448, 256, 93], "900 K": [694, 496, 300, 114]}}, "conductivity_over_relaxation_time_1e18_per_ohm_m_s": {"300 K": [0.019, 0.19, 1.8, 12], "600 K": [0.016, 0.16, 1.6, 11], "900 K": [0.013, 0.13, 1.2, 9.1]}, "conductivity_over_relaxation_time_by_axis_1e18_per_ohm_m_s": {"a": {"300 K": [0.015, 0.15, 1.5, 7.0], "600 K": [0.012, 0.12, 1.1, 5.9], "900 K": [0.0087, 0.086, 0.82, 4.8]}, "c": {"300 K": [0.026, 0.26, 2.6, 23], "600 K": [0.025, 0.25, 2.4, 21], "900 K": [0.022, 0.22, 2.1, 18]}}, "fermi_level_below_the_valence_band_top_eV": {"300 K": [-0.1, -0.04, 0.04, 0.21], "600 K": [-0.26, -0.14, -0.01, 0.19], "900 K": [-0.44, -0.26, -0.08, 0.16]}, "conductivity_mass_in_electron_masses": {"300 K": [1.5, 1.5, 1.5, 2.3], "600 K": [1.7, 1.7, 1.8, 2.6], "900 K": [2.2, 2.2, 2.3, 3.1]}, "seebeck_mass_in_electron_masses": {"300 K": [1.5, 1.5, 1.5, 1.3], "600 K": [1.4, 1.4, 1.4, 1.2], "900 K": [1.4, 1.4, 1.3, 1.2]}, "highest_power_factor_over_relaxation_time_1e10_W_per_m_K2_s": {"300 K": 4.9, "600 K": 10, "900 K": 13}, "doping_at_that_power_factor_per_cm3": {"300 K": 1e+20, "600 K": 2e+20, "900 K": 3e+20}, "seebeck_coefficient_at_that_power_factor_microvolt_per_K": {"300 K": 143, "600 K": 167, "900 K": 183}, "gap_of_these_bands_eV": 4.28}, "structure": {"cell": {"a": 10.197, "c": 4.85}, "sites": [["La", "2a", 0, 0, 0], ["La", "4c", 0.181, 0.681, 0.0132], ["Si", "4c", 0.3833, 0.8833, 0.0442], ["Si", "8d", 0.0783, 0.2094, 0.5344], ["N", "2b", 0.5, 0, 0.0696], ["N", "4c", 0.3463, 0.8463, 0.6981], ["N", "8d", 0.0744, 0.233, 0.1817], ["N", "8d", 0.0799, 0.822, 0.6406]], "relaxed_in": "r²SCAN", "starting_structure": "a measured one from the Crystallography Open Database"}, "ground_state": {"method": "r²SCAN", "program": "dft", "energy_above_hull_meV_per_atom": 0, "magnetic_order": "none"}, "notes_on_the_results": {"notes": ["The bands are r²SCAN's, corrected by a fit to HSE06's own levels at 59 k-points. Near the edges the fit misses a point that is left out of it by about 24 meV, on average.", "The bands have a gap of 4.28 eV, against a gap of 3.45 eV in r²SCAN with spin–orbit coupling. HSE06 places f bands only roughly, so these results would be unreliable if the narrow f bands of La lay near a band edge, which this calculation doesn't tell.", "Within 0.3 eV of their top, the valence bands have maxima at Z (one valley) and at R (2 valleys, in one spin–orbit branch, 0.18 eV lower). Near the conduction band's bottom the fit misses one of HSE06's own levels by 94 meV. Valleys with a barrier of under 15 meV between them count as one. Where the coupling parts the spins, a valley that is named for a point may lie beside it."]}, "run_times": {"this_property": ["r²SCAN+SOC single point with band energies, 6 runs (40 atoms, 24 k-points): from 34 s (bands at 5 k-points) to 97 s (bands at 38 k-points) on 16 vCPUs (AMD EPYC), summing to 6.4 min.", "Gaussian-process model of a hybrid's correction to the bands, 5 runs: 1 to 3 s each on 4 vCPUs (AMD EPYC), summing to 9 s.", "HSE06+SOC single point with band energies, 8 runs (40 atoms, 8 k-points, light settings): from 2.0 min (bands at 6 k-points) to 3.9 min (bands at 9 k-points) on 32 vCPUs (AMD EPYC), summing to 25 min.", "BoltzTraP2, band interpolation and Boltzmann transport (40 atoms, 84 bands, 75 irreducible k-points): 9 s on 4 vCPUs (AMD EPYC).", "BoltzTraP2, band interpolation and search for valleys (40 atoms, 84 bands, 75 irreducible k-points): 2 s on 4 vCPUs (AMD EPYC).", "Together these used 15 vCPU-hours."]}}